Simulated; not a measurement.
{"formula": "MnSnO3", "space_group": "R-3", "property": "band gap and magnetic moments under pressure", "method": {"name": "r²SCAN+U (U = 1.7 eV on Mn), from cells of slightly less and more volume with the shape and atoms relaxed, at 0 K", "program": "dft", "known_error": "In our tests of r²SCAN on nine mostly stiff crystals without moments, the gap's dE/d ln V was on average 1.0 eV from the measured one and its dE/dP 7 meV per GPa, though a soft crystal's error per GPa can be many times that, and those tests say nothing of a magnet's slopes."}, "notes": ["The slopes leave out spin–orbit coupling, which can change them.", "The remaining notes are on the crystal's structure and ground state.", "In our tests on oxides of divalent Mn or Ni, the gap in r²SCAN with a U was mostly too narrow, by up to 1.8 eV.", "r²SCAN+U can choose the wrong magnetic order, or give one to a crystal that really has none."], "caution": "Some of these results are doubtful; see the notes after them.", "structure": {"cell": {"a": 5.371, "c": 14.531}, "sites": [["Mn", "6c", 0, 0, 0.1376], ["Sn", "6c", 0, 0, 0.3486], ["O", "18f", 0.0172, 0.3089, 0.254]], "relaxed_in": "r²SCAN+U (U = 1.7 eV on Mn)", "starting_structure": "a measured one from the Crystallography Open Database"}, "values": {"gap_slope_with_pressure_meV_per_GPa": -1.0, "gap_slope_with_log_volume_eV": 0.16, "least_direct_gap_slope_with_log_volume_eV": 0.15, "log_moment_slope_with_log_volume": 0.08, "hydrostatic_bulk_modulus_GPa": 155}, "measured": ["Measured on MnSnO3 (perovskite structure, Pnma): bulk modulus 196 GPa (powder, isothermal, zero-pressure value from 7-20 GPa data, derivative assumed 4, static compression).", "Measured on MnSnO3 (perovskite, Pnma): bulk modulus 196 GPa (high-pressure phase, extrapolated to zero pressure, diamond-anvil powder XRD).", "Measured on MnSnO3 (perovskite, Pnma): bulk modulus 196 GPa (powder, isothermal, high-pressure phase, extrapolated to zero pressure, K' assumed 4, diamond anvil cell XRD)."], "ground_state": {"method": "r²SCAN+U", "program": "dft", "energy_above_hull_meV_per_atom": 1, "band_gap_eV": 1.55, "band_gap_with_spin_orbit_eV": 1.55, "magnetic_order": "antiferromagnetic"}, "notes_on_the_results": {"notes": ["With 2% less and more volume (steps of 0.02 in ln V), and the shape and atoms relaxed, in the same magnetic order, the pressure changes by +3.24 and −2.95 GPa, which is a bulk modulus of 155 GPa. Each 1% of volume changes a by 0.24% and c by 0.52%.", "The r²SCAN+U gap changes by −2 meV when squeezed and by +4 meV when stretched, so dE/d ln V is 0.16 eV and dE/dP is −1.0 meV per GPa.", "The least direct gap changes by −2 meV when squeezed and by +4 meV when stretched, so its dE/d ln V is 0.15 eV and its dE/dP is −1.0 meV per GPa.", "The integral of the spin density's size, which is 0.97 μB per atom, changes by −0.17% when squeezed and by +0.17% when stretched, so d ln m/d ln V is 0.08.", "A slope of under 1 eV in the volume is within the method's error, so even its sign is unsure."]}, "run_times": {"this_property": ["r²SCAN+U relaxation in a fixed cell, 5 runs (10 atoms, 7×7×7 k-mesh, spin-polarised): from 13 s (1 step) to 21 s (4 steps) on 16 vCPUs (AMD EPYC), summing to 80 s.", "r²SCAN+U single point with band energies, 3 runs (10 atoms, 7×7×7 k-mesh, spin-polarised): from 11 s (bands at 52 k-points) to 14 s (bands at 54 k-points) on 16 vCPUs (AMD EPYC), summing to 37 s.", "Together these used 31 vCPU-minutes."]}}